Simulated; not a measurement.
{"formula": "Sr2PtHfO6", "space_group": "P2_1/c", "property": "band gap", "method": {"name": "HSE06, without phonons or spin–orbit coupling, but for the values that name the coupling", "program": "dft", "known_error": "We have no test on such crystals, and in our tests on nine compounds of Pd, Pt or Ir without moments, none an oxide, fluoride or chloride, HSE06 missed the measured gap by 0.3 eV on average, either way."}, "notes": ["If this gap lies between the filled and the empty d levels of Pt, excitations within that shell can absorb light far below it.", "The change that spin–orbit coupling makes to the gap is from HSE06 made self-consistent with it.", "Coordinates of k are in the reciprocal axes of the conventional cell."], "structure": {"cell": {"a": 5.694, "b": 5.668, "c": 9.832, "beta": 125.3}, "sites": [["Sr", "4e", 0.2453, 0.0197, 0.749], ["Pt", "2a", 0, 0, 0], ["Hf", "2d", 0.5, 0, 0.5], ["O", "4e", 0.1914, 0.2265, 0.4705], ["O", "4e", 0.2428, 0.7209, 0.4697], ["O", "4e", 0.3043, 0.007, 0.2471]], "relaxed_in": "r²SCAN", "starting_structure": "a guess, made by putting other elements into another crystal's structure, and relaxing or resizing it with learned potentials"}, "values": {"band_gap_eV": 3.53, "gap_type": "indirect, but nearly direct", "valence_top_at": "zone-boundary point k = (0.5, 0.5, −0.5)", "conduction_bottom_at": "Γ", "least_direct_gap_eV": 3.54, "least_direct_gap_at": "Γ", "band_gap_with_spin_orbit_eV": 3.45, "gap_type_with_spin_orbit": "indirect", "least_direct_gap_with_spin_orbit_eV": 3.49}, "ground_state": {"method": "r²SCAN", "program": "dft", "energy_above_hull_meV_per_atom": 0, "band_gap_eV": 2.21, "band_gap_with_spin_orbit_eV": 2.11, "magnetic_order": "none"}, "run_times": {"this_property": ["HSE06 single point with band energies, 2 runs (20 atoms): 16 s (18 k-points, bands at 1 k-point) and 29 s (32 k-points, bands at 2 k-points) on 16 vCPUs (AMD EPYC).", "HSE06+SOC single point with band energies (20 atoms, 18 k-points, bands at 1 k-point): 66 s on 32 vCPUs (AMD EPYC).", "Together these used 47 vCPU-minutes."]}}